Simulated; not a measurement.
{"formula": "LiNbO3", "space_group": "R3c", "property": "point defect", "of": {"defect": "Sn on Nb's site"}, "method": {"name": "DD-RSH-CAM supercell at one k-point, with the atoms relaxed from where r²SCAN left them after a search in PBEsol, and corrected for its size, with r²SCAN's changes of energy in a larger supercell of 190 atoms", "program": "VASP 6.6.1, with our DFT code for the band gap and the permittivities, and pydefect 0.10.1 for the correction", "known_error": "Four deep acceptors' levels were 0.4 to 1.2 eV deeper than measured; those tests had no larger supercell and no relaxation in the hybrid. This method failed a later check on impurities of many sorts, though it would have passed without the cases in Ge. It missed 6 of 24 measured levels, and we allowed at most a fifth. With each missed one put at a band edge, it was off by 19% of the gap on average, and a guess of mid-gap by 28%. That leaves out 82 more, which it hadn't settled or hadn't been run for. Of the 17 in hosts other than Ge it missed 3, and was off by 14%, against that guess's 25%."}, "notes": ["Charges from +3 to −1 were calculated, in a supercell of 80 atoms whose images lie 10.3 Å apart. There, at one mean-value k-point, away from Γ, VASP relaxed 34 defect structures with PBEsol, and then, with r²SCAN, the best at each charge that the defect held. A relaxation stops, often at its first step in the second functional, once it is predicted to gain under 4 meV more in the first or 8 meV in the second, and that gain is counted. One that runs out of steps may have up to 50 meV left. The size correction (after Kumagai and Oba) uses a static permittivity of 24 to 39 by axis.", "No charge more negative than −1 was calculated, so any level at which this Sn takes electrons into its own s shell is missing. This Sn has no valence electron left to give once the defect's charge is −1, so at +3 the further holes are on the host's atoms. Only the nearest neighbours are listed, so longer bonds may be left out.", "The remaining notes are on the crystal's structure and ground state.", "In a wide-gap oxide of Ti, V, Nb, Ta, Mo or W, the gap in r²SCAN is typically 0 to 15% below the measured edge of absorption, by our tests."], "values": {"host_band_gap_eV": 6.21, "stable_charges": [3, 0, -1], "further_charges_may_be_stable": true, "transition_levels": [{"charges": "+3/0", "above_valence_band_eV": 1.91, "below_conduction_band_eV": 4.3}, {"charges": "0/-1", "above_valence_band_eV": 2.04, "below_conduction_band_eV": 4.17}], "capture_of_a_carrier": {"charge_before": 0, "captures": "electron", "zero_phonon_line_eV": 4.17, "relaxation_energy_eV": 1.6, "mean_phonon_energy_meV": 55, "huang_rhys_factor": 29.1, "classical_barrier_to_nonradiative_capture_eV": 1.04, "emission_peak_if_radiative_eV": 2.57, "emission_width_at_300_K_eV": 0.79}}, "structure": {"cell": {"a": 5.137, "c": 13.885}, "sites": [["Li", "6a", 0, 0, 0], ["Nb", "6a", 0, 0, 0.2178], ["O", "18b", 0.0448, 0.3436, 0.2808]], "relaxed_in": "r²SCAN", "starting_structure": "a measured one from the Crystallography Open Database"}, "ground_state": {"method": "r²SCAN", "program": "our DFT code", "energy_above_hull_meV_per_atom": 0, "magnetic_order": "none"}, "notes_on_the_results": {"notes": ["VASP then relaxed the perfect cell and six of the defect's structures in DD-RSH-CAM, on the same lattice. The perfect cell's atoms moved by up to 0.04 Å, which gained 0.47 eV, and the defect's structures were given the same moves beforehand. The valence-band top is the perfect cell's highest level, moved by r²SCAN's step from its k-point to the true top. The gap of 6.21 eV is DD-RSH-CAM's by our DFT code on r²SCAN's structure, plus the 0.15 eV by which relaxing widened it at the cell's k-point. DD-RSH-CAM's share of exact exchange falls from 100% at short range to 20% at long range, which is the inverse of the crystal's electronic permittivity, and is half way between at 0.3 Å. Where a band edge is made of d levels whose shell isn't full, DD-RSH-CAM's gap can be far too wide: by 1 to 3 eV in the monoxides from MnO to NiO (Liu et al., 2020, J. Phys.: Condens. Matter 32, 015502). In our tests it is 0.7 eV too wide in TiO₂, whose shell is empty, and in LiCoO₂, whose cobalt has no moment, it is 6.5 eV where HSE06 gives 4.2.", "With r²SCAN, VASP also relaxed the states that are stable or nearly so in a larger supercell, of 190 atoms whose images lie 13.7 Å apart, and corrected them likewise. That changed their energies by +0.12 eV at +3, +0.09 eV at +2, +0.06 eV at +1, −0.02 eV at 0 and +0.01 eV at −1. DD-RSH-CAM wasn't run in that cell, and its energies at those charges are given the same changes.", "As the Fermi level rises through the gap, the defect's charge goes from +3 to 0, then −1. (+3/0) lies 1.91 eV above the valence-band top and 4.30 eV below the conduction-band bottom. It takes more than one electron at once (negative U), and there the charge +2 lies 0.37 eV higher and +1 lies 0.50 eV higher. (0/−1) lies 2.04 eV above the valence-band top and 4.17 eV below the conduction-band bottom.", "Counting from the valence-band top, the study from r²SCAN's energies, in HSE06's gap of 5.0 eV, has (+3/0) at 0.96 eV; (0/−1) at 1.22 eV. That puts (+3/0) 4.07 eV and (0/−1) 3.81 eV below HSE06's conduction-band bottom. That study's energy at a charge of 0 isn't plain r²SCAN's, whose self-interaction tends to spread a carrier. The trapped hole's energy is taken from its orbital, as calculated in the same structure without that carrier.", "At a charge of −1, it has 6 O at 2.00 to 2.09 Å, where Nb had 6 O at 1.86 to 2.13 Å. At a charge of 0, with one unpaired electron and 83% of the atoms' spin on one O, it has 6 O at 1.99 to 2.12 Å, where Nb had 6 O at 1.86 to 2.13 Å. At a charge of +3, it has 5 O at 1.92 to 2.09 Å, where Nb had 6 O at 1.86 to 2.13 Å (of which 1 O is now 2.65 Å away), and lies 0.3 Å off the site, and one O atom has moved 1.6 Å off its site, and two O have formed a bond of 1.40 Å.", "At a charge of +1 it can rearrange, but the best such structure that was found misses being stable by 0.50 eV where it comes nearest: it has 6 O at 1.94 to 2.15 Å, where Nb had 6 O at 1.86 to 2.13 Å, and lies 0.3 Å off the site, and one O atom has moved 1.0 Å off its site, and two O have formed a bond of 1.50 Å.", "The defect's own relaxation in DD-RSH-CAM gained 0.17 eV at +3, 0.14 eV at +2, 0.07 eV at +1, 0.06 eV at 0 and 0.02 eV at −1. With self-interaction taken out, the study in r²SCAN traps a hole 1.22 eV from the valence-band top, at a charge of 0. Methods can differ by half an eV or more on such a carrier, even on one structure.", "At a charge of 0 the defect can capture an electron from the conduction-band bottom, which frees 4.17 eV. The atoms then move, by 2.8 amu^½ Å in mass-weighted distance, and give 1.60 eV to phonons, so the emission peaks at 2.57 eV. Of that relaxation, 0.39 eV is the correction for the cell's size, mostly for the ions' polarisation beyond it. The motion and its forces are only those within the cell. By the forces that set off that motion, the phonons' mean energy is 55 meV, and so the Huang–Rhys factor is 29. That makes the band 0.70 eV wide at half its height in the cold, and 0.79 eV at 300 K. The two states' parabolas cross 1.0 eV up, which is the classical barrier to capture without light. Any error in DD-RSH-CAM's gap passes into these energies. Stiff modes rule the phonons' mean energy, so the Huang–Rhys factor is a lower bound. This hybrid's light wasn't checked against measurement.", "The functionals r²SCAN, HSE06 and DD-RSH-CAM agree that this defect can turn positive (a donor level) or negative (an acceptor level), but not on its charges: in r²SCAN and DD-RSH-CAM it is stable at a charge of +3, 0 and −1; in HSE06 at +3 and −1. A level counts here however deep it is, and needn't dope the crystal. Further charges may be stable in each. Of the levels that can be compared, (+3/0) differs most: r²SCAN and DD-RSH-CAM put it 19% and 31% of the way up their gaps, and differ by 12% of the gap. These results aren't independent: each hybrid starts from r²SCAN's structures and spins and tries no other charge, and r²SCAN takes HSE06's band edges."]}, "run_times": {"this_property": ["Our DFT code, r²SCAN DFPT permittivity and Born charges with their ground state (10 atoms, 108 k-points, further k-points of its own for the field's response): 11 s on 4 vCPUs (Intel Xeon).", "Our DFT code, RPA@r²SCAN dielectric matrix at one q-point with its ground state (10 atoms, 4 k-points, 950 empty bands, 150 eV screening cutoff): 3 s on 16 vCPUs (AMD EPYC).", "Our DFT code, DD-RSH-CAM single point (10 atoms, 4×4×4 k-mesh): 25 s on 16 vCPUs (AMD EPYC).", "Our DFT code, DD-RSH-CAM's screened stand-in single point with band energies (10 atoms, 4×4×4 k-mesh, bands at 5 k-points): 25 s on 16 vCPUs (AMD EPYC).", "Our DFT code, r²SCAN single point (10 atoms, 108 k-points): 6 s on 4 vCPUs (AMD EPYC).", "Our DFT code, HSE06 single point with band energies (10 atoms, 4×4×4 k-mesh, bands at 5 k-points): 23 s on 16 vCPUs (AMD EPYC).", "Our DFT code, r²SCAN single point with band energies (10 atoms, 6×6×6 k-mesh, bands at 4 k-points): 8 s on 4 vCPUs (AMD EPYC).", "Our DFT code, r²SCAN DFPT Γ-point phonons, permittivity and Born charges with their ground state (10 atoms, 108 k-points, further k-points of its own for the field's response): 26 s on 4 vCPUs (AMD EPYC 9R45).", "pydefect, finite-size charge corrections, 52 runs: 2 to 3 s each on 4 vCPUs, summing to 1.8 min.", "Its runs, timed or not, include those on the perfect crystal, and the semilocal search for the defect's structures."]}}